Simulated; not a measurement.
{"formula": "Na5Au3", "space_group": "I4/mcm", "property": "plasma frequency and Fermi velocity", "method": {"name": "r²SCAN", "program": "The DFT code and BoltzTraP2 26.3.1", "known_error": "In our tests on 28 metals, its plasma frequencies missed the measured ones by 13% in the median and were mostly too high, most of all in the magnets Fe and FeSn, at 1.7 and 2.6 times the measured."}, "notes": ["BoltzTraP2 interpolated the bands from 383 irreducible k-points. The sums over the Fermi surface are at 300 K, without spin–orbit coupling. The plasma frequency is Drude's, unscreened. All electrons are taken to have one mean free path λ, which isn't calculated. Correlations that make electrons heavier are left out."], "values": {"plasma_frequency_eV": 3.91, "rms_fermi_velocity_1e5_m_per_s": 7.03, "resistivity_times_mean_free_path_1e-16_ohm_m2": 24.0, "lowest_plasma_frequency_eV": 3.39, "highest_plasma_frequency_eV": 4.78, "resistivity_times_mean_free_path_along_best_axis_1e-16_ohm_m2": 17.7, "resistivity_times_mean_free_path_along_worst_axis_1e-16_ohm_m2": 29.2}, "structure": {"cell": {"a": 11.632, "c": 5.452}, "sites": [["Na", "4b", 0, 0.5, 0.25], ["Na", "16k", 0.0824, 0.2181, 0], ["Au", "4a", 0, 0, 0.25], ["Au", "8h", 0.1615, 0.6615, 0]], "relaxed_in": "r²SCAN", "starting_structure": "a calculated one from the Alexandria database"}, "ground_state": {"method": "r²SCAN", "program": "dft", "energy_above_hull_meV_per_atom": 27, "magnetic_order": "none"}, "notes_on_the_results": {"notes": ["The plasma frequency is 3.39 eV in the ab plane and 4.78 along c, with a root mean square of 3.91.", "The resistivity times λ is 29.2 × 10⁻¹⁶ Ω m² in the ab plane and 17.7 along c, with a harmonic mean of 24.0."]}, "run_times": {"this_property": ["r²SCAN single point with band energies, 7 runs (16 atoms, 160 k-points): from 23 s (bands at 31 k-points) to 84 s (bands at 383 k-points) on 16 vCPUs, summing to 6.1 min.", "BoltzTraP2, band interpolation and Boltzmann transport, 4 runs (16 atoms): from 5 s (7 bands, 31 irreducible k-points) to 6 s (6 bands, 383 irreducible k-points) on 4 vCPUs (Intel Xeon), summing to 22 s.", "Together these used 99 vCPU-minutes."]}}